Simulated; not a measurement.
{"formula": "KCuF6", "space_group": "C2/m", "property": "effective masses", "method": {"name": "r²SCAN without spin–orbit coupling or phonons, as the bare bands' conductivity masses, averaged over each edge's carriers at 300 K", "program": "The DFT code and BoltzTraP2 26.3.1"}, "notes": ["A carrier's mass is the harmonic mean over directions.", "The distance to the next band is the least at one k-point, among the states within 0.1 eV of the edge.", "Coordinates of k are in the reciprocal axes of the conventional cell.", "The remaining notes are on the crystal's structure and ground state.", "In our tests on oxides and fluorides of Cu or Ag that is beyond divalent, the gap in r²SCAN was typically 45 to 65% narrower than HSE06's, which may itself be too wide."], "caution": "Some of these results are doubtful; see the notes after them.", "structure": {"cell": {"a": 9.057, "b": 5.275, "c": 5.67, "beta": 123.37}, "sites": [["K", "2a", 0, 0, 0], ["Cu", "2d", 0, 0.5, 0.5], ["F", "4i", 0.3872, 0, 0.6726], ["F", "8j", 0.1443, 0.2654, 0.7344]], "relaxed_in": "r²SCAN", "starting_structure": "a calculated one from the Alexandria database"}, "values": {"electron_mass_mₑ": 2.9, "electron_masses_by_direction_mₑ": {"at 3° from the normal to the bc plane": 2.4, "along b": 2.5, "at 3° from c": 4.5}, "electron_density_of_states_mass_mₑ": 5.3, "effective_density_of_conduction_states_at_300_K_per_cm3": 3.1e+20, "conduction_bottom_at": "zone-boundary point k = (0.5, 0.5, −0.5)", "distance_to_the_next_conduction_band_eV": 0.17, "hole_mass_mₑ": 4.2, "hole_masses_by_direction_mₑ": {"along b": 2.8, "at 14° from the normal to the ab plane": 3.3, "at 14° from a": 26}, "hole_density_of_states_mass_mₑ": 5.2, "effective_density_of_valence_states_at_300_K_per_cm3": 2.9e+20, "valence_top_at": "zone-boundary point k = (0, 0, 0.5)", "distance_to_the_next_valence_band_eV": 0.1}, "ground_state": {"method": "r²SCAN", "program": "dft", "energy_above_hull_meV_per_atom": 45, "magnetic_order": "none"}, "notes_on_the_results": {"notes": ["The gap of these bands, 0.99 eV, is well under HSE06's with spin–orbit coupling, 2.46, but HSE06 can overstate the gaps of such compounds, so either may be the nearer."], "on_the_method": {"known_error": "We have no test on bands as narrow as its holes', whose masses depend strongly on the functional, and whose real carriers often hop as small polarons."}}, "run_times": {"this_property": ["r²SCAN single point with band energies, 2 runs (8 atoms, 84 k-points): 14 s (bands at 150 k-points) and 15 s (bands at 85 k-points) on 4 vCPUs (Intel Xeon).", "r²SCAN single point with band energies, 3 runs (8 atoms, 84 k-points): from 8 s (bands at 297 k-points) to 21 s (bands at 320 k-points) on 16 vCPUs (Intel Xeon), summing to 43 s.", "BoltzTraP2, band interpolation and Boltzmann transport (8 atoms, 5 bands, 492 irreducible k-points): 12 s on 4 vCPUs (AMD EPYC).", "Together these used 14 vCPU-minutes."]}}